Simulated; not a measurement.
{"formula": "C18H14N2O2S2", "space_group": "P2_1/c", "property": "orbital make-up of the electronic states", "method": {"name": "r²SCAN+rVV10, with Löwdin's projections of the states", "program": "our DFT code", "known_error": "In our tests on 61 crystals, our DFT code and VASP agreed within 0.05 eV on a centre and 1 point on a share nine times in ten, but another choice of orbitals often changes a share by 10 to 60% of itself, and typically moves a centre by 0.1 eV, or by 0.3 for an early metal's d and 0.7 for a metal's p."}, "notes": ["Our DFT code projects the states on free atoms' orbitals, made orthogonal by Löwdin's method, and our own script averages over energy, so counts and shares are approximate.", "A shell's centre is the mean energy of the middle 80% of its filled states, over all its element's atoms, and its marks are the means around their 10% and 90% points. Its count includes its share of the bonds, so a formally empty shell has one too.", "Energies are from the valence-band top, and states are counted down to −12 eV. A shell may have gaps between its marks, so its centre is a mean and needn't be a level. Weight in a distant band can pull a mark far out, and the centre too.", "The shares of the highest filled and the lowest empty state are means over any states that are degenerate with them. Those within 0.3 eV can differ, since a flatter band nearby can outweigh that state.", "The rest of the states lies in shells that aren't named, such as most elements' outer s, or in no orbital, as between the atoms.", "The remaining notes are on the crystal's structure and ground state.", "In a crystal of molecules, the gap in r²SCAN+rVV10 was typically 35 to 45% narrower than by G₀W₀ in our tests."], "caution": "Some of these results are doubtful; see the notes after them.", "values": {"filled_shells": {"C 2p": {"electrons_per_atom": 2.7, "centre_eV": -5.7, "lower_mark_eV": -10.1, "upper_mark_eV": -1.7}, "H 1s": {"electrons_per_atom": 0.7, "centre_eV": -6.29, "lower_mark_eV": -10.3, "upper_mark_eV": -3.6}, "O 2p": {"electrons_per_atom": 4.1, "centre_eV": -5.28, "lower_mark_eV": -8.7, "upper_mark_eV": -1.8}, "N 2p": {"electrons_per_atom": 3.5, "centre_eV": -4.63, "lower_mark_eV": -9.9, "upper_mark_eV": -1.9}, "S 3p": {"electrons_per_atom": 3.8, "centre_eV": -4.25, "lower_mark_eV": -8.1, "upper_mark_eV": -1.8}}, "shares_within_0.3_eV_of_the_valence_band_top_percent": {"C 2p": 77, "O 2p": 11, "N 2p": 5, "S 3p": 4, "H 1s": 1, "the rest": 1}, "shares_within_0.3_eV_of_the_conduction_band_bottom_percent": {"C 2p": 71, "S 3p": 13, "N 2p": 9, "O 2p": 3, "H 1s": 1, "the rest": 4}, "shares_of_the_highest_filled_state_percent": {"C 2p": 78, "O 2p": 9, "S 3p": 7, "N 2p": 4, "H 1s": 1, "the rest": 1}, "shares_of_the_lowest_empty_state_percent": {"C 2p": 72, "S 3p": 12, "N 2p": 8, "O 2p": 4, "H 1s": 1, "the rest": 3}}, "structure": {"cell": {"a": 3.829, "b": 10.384, "c": 18.429, "beta": 92.42}, "sites": [["C", "4e", 0.0629, 0.1277, 0.264], ["C", "4e", 0.0753, 0.5593, 0.9931], ["C", "4e", 0.1031, 0.0165, 0.3833], ["C", "4e", 0.1187, 0.1322, 0.1903], ["C", "4e", 0.1749, 0.0236, 0.3069], ["C", "4e", 0.2358, 0.1289, 0.0419], ["C", "4e", 0.2919, 0.0301, 0.158], ["C", "4e", 0.3545, 0.577, 0.7737], ["C", "4e", 0.4114, 0.574, 0.7004], ["H", "4e", -0.048, 0.1378, 0.0435], ["H", "4e", 0.023, 0.2135, 0.1584], ["H", "4e", 0.079, 0.7064, 0.2122], ["H", "4e", 0.3096, 0.105, 0.9872], ["H", "4e", 0.3585, 0.2195, 0.0596], ["H", "4e", 0.4507, 0.6572, 0.8065], ["H", "4e", 0.4462, 0.1506, 0.8253], ["O", "4e", 0.3575, 0.0243, 0.0867], ["N", "4e", 0.1742, 0.5838, 0.9252], ["S", "4e", 0.0928, 0.6474, 0.0725]], "relaxed_in": "r²SCAN+rVV10", "starting_structure": "a measured one from the Crystallography Open Database"}, "ground_state": {"method": "r²SCAN+rVV10", "program": "our DFT code", "energy_above_hull_meV_per_atom": 234, "magnetic_order": "none"}, "notes_on_the_results": {"notes": ["What a shell has below the lowest energy that is counted, as in the 2s bands of N, O and F, is left out, so its count can be short. That limit may run through a band here, so the marks and centres of C 2p and H 1s may depend on it.", "The remaining notes are on the crystal's structure and ground state.", "Its volume ends 7% smaller than in the measured structure from which it began. The calculation leaves out thermal and zero-point expansion."]}, "run_times": {"this_property": ["Our DFT code, r²SCAN+rVV10 single point with density of states (76 atoms, 63 k-points, 270-point k-mesh for the density of states): 1.8 min on 16 vCPUs (AMD EPYC)."]}}